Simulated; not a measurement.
{"formula": "Ti2Ta2C3", "space_group": "C2/m", "property": "surface energy and work function", "of": {"face": "(0 0 1)", "termination": "Ti, with C at 0.59 Å beneath it as cut"}, "method": {"name": "r²SCAN on a slab", "program": "dft", "known_error": "In our r²SCAN tests, work functions were 0.2 eV too low on average and up to 0.7 (37 faces of 16 crystals), and five elements' mean surface energies within 21% of measurement; compounds' are untested."}, "notes": ["The surface stress is rough: in our test on one face of a metal, it went from 0.8 to 1.9 N/m with the mesh and the thickness.", "The slab is bare and stoichiometric. A learned potential (PET-OMat) chose its cut and starting positions, from which r²SCAN relaxed it. A reconstruction may have been missed, and no other thickness was tried.", "The values leave out spin–orbit coupling."], "structure": {"cell": {"a": 10.37, "b": 3.117, "c": 5.326, "beta": 101.69}, "sites": [["Ti", "4i", 0.1375, 0, 0.3663], ["Ta", "4i", 0.377, 0, 0.1182], ["C", "2a", 0, 0, 0], ["C", "4i", 0.2496, 0, 0.7477]], "relaxed_in": "r²SCAN", "starting_structure": "a calculated one from the Alexandria database", "slab": {"atoms": 21, "thickness_A": 15.6, "surface_cell": {"a": 3.12, "b": 5.41, "gamma": 73.3}}}, "values": {"surface_energy_J_per_m2": 2.39, "work_function_eV": 3.24, "tensile_surface_stress_averaged_over_directions_N_per_m": 2.0, "outer_atoms_move_out_from_slab_middle_A": {"Ti": -0.14}}, "ground_state": {"method": "r²SCAN", "program": "dft", "energy_above_hull_meV_per_atom": 21, "magnetic_order": "none"}, "notes_on_the_results": {"notes": ["The cut breaks 24.8 Ti–Ta (3.19 Å), 18.6 Ti–Ti (2.92 to 3.44 Å) and 12.4 Ti–C (2.13 Å) bonds per nm², for the two new faces together."]}, "run_times": {"this_property": ["The learned potential PET-OMat, first guess at the structure, which DFT may not use (7 atoms): 7 s on 4 vCPUs (Intel Xeon).", "The learned potential PET-OMat, screening and relaxations of candidate slabs, 3 runs (at most 112 atoms): from 31 s (1 face) to 2.1 min (15 faces) on 16 vCPUs, summing to 3.5 min.", "r²SCAN relaxation in a fixed cell, 2 runs (cell with vacuum): 2.1 min (28 atoms, 60 k-points, 7 steps) and 3.6 min (21 atoms, 84 k-points, 6 steps) on 4 vCPUs.", "r²SCAN relaxation in a fixed cell, 2 runs (cell with vacuum, 5 steps): 47 s (21 atoms, 84 k-points) and 75 s (42 atoms, 42 k-points) on 16 vCPUs (Intel Xeon).", "r²SCAN single point, 4 runs: from 72 s (7 atoms, 2,340 k-points) to 4.7 min (28 atoms, 126 k-points, cell with vacuum) on 4 vCPUs, summing to 8.7 min.", "r²SCAN single point, 4 runs: from 33 s (7 atoms, 2,574 k-points) to 91 s (42 atoms, 99 k-points, cell with vacuum) on 16 vCPUs (Intel Xeon), summing to 3.8 min.", "Together these used 3.5 vCPU-hours.", "These runs were for 4 cuts of its faces together."]}}